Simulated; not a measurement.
{"formula": "SrIrAl", "space_group": "Pbcm", "property": "relaxed structure and formation energy", "method": {"name": "r²SCAN", "program": "our DFT code", "known_error": "On alloys and other crystals with few anions or none in our tests, it missed measured formation enthalpies by 0.05 eV per atom and volumes by 1.5% on average. Its competing phases and elements may have used any of our builds. Put on one zero, their energies agreed within 0.13 meV per atom in nine of ten, but about one magnetic run in fifty ended in another state."}, "notes": ["A learned potential took the relaxation's first steps, and DFT finished it. No distortion of lower symmetry was looked for, except any that an order of spins or orbitals brings, so the crystal may be unstable against one.", "The values with spin–orbit coupling rest on a further run, with no atom moved. All the others leave it out. In our tests on six compounds, our DFT code and VASP differed by 0.01 eV per atom on average in the coupling's effect on the formation energy.", "The hull is built from a list of measured and predicted phases of these elements, in the same method. Most of those were relaxed by a learned potential and then loosely by DFT, which in a few left the potential's cell as it was.", "In our tests the cohesive energies of 22 transition metals missed by 0.4 eV per atom on average, and a compound carries its elements' errors in proportion.", "The states at the Fermi level are averaged over about 0.1 eV.", "The formation energy is relative to fcc Sr (ferromagnetic in r²SCAN, unlike the real metal; the moments lower that metal by about 8 meV per Sr atom), fcc Ir and fcc Al."], "structure": {"cell": {"a": 6.091, "b": 7.518, "c": 5.817}, "sites": [["Sr", "4d", 0.1329, 0.0947, 0.25], ["Ir", "4d", 0.3756, 0.4842, 0.25], ["Al", "4c", 0.5792, 0.25, 0]], "relaxed_in": "r²SCAN", "before_relaxation": {"source": "a calculated one from the Alexandria database", "space_group": "Pbcm", "cell": {"a": 6.156, "b": 7.475, "c": 5.892}, "sites": [["Sr", "4d", 0.1349, 0.0924, 0.25], ["Ir", "4d", 0.3689, 0.4829, 0.25], ["Al", "4c", 0.5785, 0.25, 0]]}}, "values": {"formation_energy_eV_per_atom": -0.609, "energy_above_hull_meV_per_atom": 83, "cohesive_energy_eV_per_atom": 4.78, "band_gap_eV": 0.0, "states_at_fermi_level_per_eV_per_atom": 0.38, "unenhanced_sommerfeld_coefficient_mJ_per_K2_per_mol_of_atoms": 0.9, "density_g_per_cm3": 7.65, "volume_Å3_per_atom": 22.2, "magnetic_order": "none", "formation_energy_with_spin_orbit_eV_per_atom": -0.587, "band_gap_with_spin_orbit_eV": 0.0, "states_at_fermi_level_with_spin_orbit_per_eV_per_atom": 0.39, "dimensions_of_bonding": 3, "is_polar": false, "nearest_neighbours_Å": {"Ir–Al": 2.49, "Sr–Ir": 3.11}, "neighbours": {"Sr": "5 Ir at 3.11 to 3.32 Å, 6 Al (2 at 3.30, 2 at 3.45 and 2 at 3.85 Å) and 4 Sr (2 at 3.62 and 2 at 3.73 Å)", "Ir": "4 Al (2 at 2.49 and 2 at 2.60 Å), 5 Sr at 3.11 to 3.32 Å and 2 Ir at 3.29 Å", "Al": "4 Ir (2 at 2.49 and 2 at 2.60 Å), 2 Al at 2.91 Å and 6 Sr (2 at 3.30, 2 at 3.45 and 2 at 3.85 Å)"}, "lowest_mixture_of_other_formulas": [{"formula": "IrAl", "space_group": "Pm-3m", "share_of_atoms": 0.667, "formation_energy_eV_per_atom": -1.037, "structure_is_from": "the Materials Project"}, {"formula": "Sr", "share_of_atoms": 0.333}], "energy_above_that_mixture_meV_per_atom": 83}, "notes_on_the_results": {"notes": ["Another structure of this formula, one from Alexandria in space group P4/nmm, lies 50 meV per atom below the crystal. That structure has a formation energy of −0.658 eV per atom and 22.6 Å³ per atom, and is listed with 6 atoms in its primitive cell. On its own mesh of k-points, that structure's gap is zero in r²SCAN.", "No lower state came from starting with parallel or opposed spins."]}, "run_times": {"relaxation_and_ground_state": ["The learned potential PET-MAD, first guess at the structure, which DFT may not use (12 atoms): 17 s on 4 vCPUs (Intel Xeon).", "Our DFT code, r²SCAN single point, 8 runs (12 atoms): from 11 s (120 k-points, light settings) to 73 s (120 k-points, spin-polarised, light settings) on 4 vCPUs (Intel Xeon), summing to 4.5 min.", "Our DFT code, r²SCAN single point, 4 runs: from 5 s (12 atoms, 120 k-points, spin-polarised, light settings) to 22 s (24 atoms, 72 k-points, spin-polarised, light settings) on 16 vCPUs, summing to 43 s.", "Our DFT code, r²SCAN relaxation, 2 runs (12 atoms, 6 steps): 12 s (150 k-points) and 31 s (350 k-points) on 16 vCPUs (Intel Xeon).", "Our DFT code, r²SCAN single point with band energies (12 atoms, 160 k-points, bands at 148 k-points): 11 s on 16 vCPUs (Intel Xeon).", "Our DFT code, r²SCAN single point with density of states (12 atoms, 90 k-points, 720-point k-mesh for the density of states): 22 s on 16 vCPUs (Intel Xeon).", "Our DFT code, r²SCAN+SOC single point with density of states (12 atoms, 90 k-points, 720-point k-mesh for the density of states): 58 s on 16 vCPUs (Intel Xeon).", "Together these used 66 vCPU-minutes."]}}